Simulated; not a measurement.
{"conductor": "TiSi2 (C54)", "space_group": "Fddd", "boundary": "(113) twin boundary", "disorientation_deg": 69, "guest": "N as an interstitial", "series": ["The resistance that guests add to the (113) twin boundary of TiSi2 (C54)", "The resistance that N adds to conductors' grain boundaries"], "method": "Landauer transmission at zero bias between two semi-infinite perfect crystals, from plane-wave PAW DFT in our DFT code, in r²SCAN, PBEsol and LAK (the meta-GGA of Lebeda, Aschebrock and Kümmel), all on one structure. The junction's potential comes from a slab of 129 atoms, with about 15 Å or more of each crystal, k-points that span 38 Å or more, a Gaussian smearing of 0.1 eV and no search for lower electronic states. Each crystal's potential comes from a bulk run of its own. The plane waves fade out smoothly around 510 eV in r²SCAN, 480 eV in PBEsol and 570 eV in LAK. The conductance per area, G, is averaged over the electrons' energies at 300 K, with the atoms at rest, and is summed over 789 inequivalent k-points in r²SCAN, which the program refined. With G₁ and G₂ the perfect crystals' ballistic conductances, the specific resistance is 1/G − (1/G₁ + 1/G₂)/2, a formula that takes the arriving electrons' directions to be randomised. 1 fΩ m² is 10⁻¹⁵ Ω m². Those sizes and methods are of the cell with 2.79 guests per nm². The clean boundary has the same cutoffs, in its own repeat.", "structure_found_by": "The clean boundary is flat, ordered and at 0 K. 7,218 trials on interatomic potentials, ranked by the learned potential PET-MAD, proposed its forms, at the crystal's own composition. r²SCAN relaxed the best in a periodic bicrystal, whose boundaries are about 14 Å apart, and this is the lowest that ended soundly, or the simplest that ties with it. It was then set between two perfect crystals at r²SCAN's lattice, which were held at the offset of that bicrystal's grains, and r²SCAN relaxed the 20 Å between them again, in a slab with about 7 Å or more of each. At 1.4 guests per nm², a learned potential proposed the guest's sites, r²SCAN relaxed 6 of them, and the lowest sound one was taken. Each denser cell starts from that site in a smaller repeat, with no new search, so it needn't be the lowest form at its coverage, and whether it would form wasn't calculated. Every cell was relaxed as a bicrystal with guests at one of its two boundaries, whose grains could part and slide, and then between perfect crystals as the clean one was. The guests are an ordered array, and not a random one. The dilute guest had no moment over 0.1 μB, so no cell has spin.", "tests": "On 15 ordered grain boundaries in 11 conductors, 25 Å of each crystal in the slab changed the resistance by at most 0.5%. Relaxing a region about 10 Å thicker around each of those boundaries changed its resistance by at most 2%. As a second code, SIESTA with TBtrans repeated 200 of our smaller ordered boundaries in PBEsol, on the same structures and by the same formula. Of those, 95 had a guest, and 183 were drawn at random. It gave no result on 2 more. Our DFT code's whole resistance differed from SIESTA's by a median 1.3%, and by at most 20%. In seven null tests, in which the guest was the host's own atom in a shaken supercell, the resistance came within 1.5% of the clean boundary's, and our margin for a real change is twice that. Without the refined run, what the guests add in the main method moved by a median 0.2% of the clean boundary's resistance, and by at most 3%, in 51 cells of 19 cases. A null test at copper's coherent twin was then 3.6% off, so without that run the margin is 7% at a boundary that reflects under a tenth.", "lab_check": "We found no usable measurement of what a known amount of an impurity adds to a boundary's resistance. On elemental metals' clean boundaries this method missed its lab check, as in earlier studies, since real polycrystals resisted up to several times as much.", "the_dilute_site": {"about": "In r²SCAN, PBEsol and RPBE, on r²SCAN's structures, scaled to each method's lattice, at a fixed length and at 0 K. A negative energy favours the boundary over the guest's lowest such site in the bulk. In 20 tests, twice the area moved such an energy by about 0.04 eV on average (3 to 6% of the mean size), and by 0.2 eV at most. The lab check above isn't of these energies.", "sort": "an added atom", "distance_from_the_boundary's_plane_A": 0.42, "segregation_energy_eV": {"r²SCAN": -1.83, "PBEsol": -1.97, "RPBE": -1.73}}, "by_coverage": [{"guests_per_nm2": 1.4, "guests'_spacing_along_their_rows_and_between_those_A": [8.3, 8.6], "doubts": ["Some of these results are doubtful; see the notes after them."], "results": {"r²SCAN": {"specific_resistance_fOhm_m2": 1.87, "conductance_per_fOhm_m2": 0.283, "perfect_crystal's_ballistic_conductance_per_fOhm_m2": 0.6, "percent_of_channels_reflected": 52.9, "program's_estimate_of_the_k_sum's_error_in_the_conductance_percent": 0.7}, "PBEsol": {"specific_resistance_fOhm_m2": 1.86, "conductance_per_fOhm_m2": 0.2839, "perfect_crystal's_ballistic_conductance_per_fOhm_m2": 0.6, "percent_of_channels_reflected": 52.7, "program's_estimate_of_the_k_sum's_error_in_the_conductance_percent": 0.7}, "LAK": {"specific_resistance_fOhm_m2": 1.86, "conductance_per_fOhm_m2": 0.2845, "perfect_crystal's_ballistic_conductance_per_fOhm_m2": 0.604, "percent_of_channels_reflected": 52.9, "program's_estimate_of_the_k_sum's_error_in_the_conductance_percent": 0.7}}, "clean_boundary's_specific_resistance_fOhm_m2": {"r²SCAN": 1.67, "PBEsol": 1.66, "LAK": 1.66}, "added_resistance_fOhm_m2": {"r²SCAN": 0.2, "PBEsol": 0.2, "LAK": 0.2}, "added_as_percent_of_the_clean": {"r²SCAN": 12, "PBEsol": 12, "LAK": 12}, "agreement": "All 3 methods with a value have it raise the resistance, by 12%.", "in_r²SCAN": {"guest's_neighbours_within_1.25_times_its_shortest_bonds_A": {"Si": [1.82, 1.98], "Ti": [1.99, 2.06, 2.32]}, "widening_over_the_clean_boundary_A": 0.06, "grains'_slide_from_the_start_A": 0.01, "largest_change_in_a_distance_under_3.5_A_from_the_start_A": 0.02, "guest's_Bader_charge_e": -2.06}, "notes_on_the_results": {"doubts": ["In r²SCAN and PBEsol and LAK this cell or the clean one lacks the second, refined self-consistent run, so their difference is less sure."]}}, {"guests_per_nm2": 2.79, "guests'_spacing_along_their_rows_and_between_those_A": [4.8, 7.5], "doubts": ["Some of these results are doubtful; see the notes after them."], "results": {"r²SCAN": {"specific_resistance_fOhm_m2": 1.97, "conductance_per_fOhm_m2": 0.2749, "perfect_crystal's_ballistic_conductance_per_fOhm_m2": 0.6, "percent_of_channels_reflected": 54.2, "program's_estimate_of_the_k_sum's_error_in_the_conductance_percent": 0.7}, "PBEsol": {"specific_resistance_fOhm_m2": 1.93, "conductance_per_fOhm_m2": 0.2779, "perfect_crystal's_ballistic_conductance_per_fOhm_m2": 0.6, "percent_of_channels_reflected": 53.7, "program's_estimate_of_the_k_sum's_error_in_the_conductance_percent": 0.6}, "LAK": {"specific_resistance_fOhm_m2": 1.96, "conductance_per_fOhm_m2": 0.2768, "perfect_crystal's_ballistic_conductance_per_fOhm_m2": 0.604, "percent_of_channels_reflected": 54.1, "program's_estimate_of_the_k_sum's_error_in_the_conductance_percent": 0.7}}, "clean_boundary's_specific_resistance_fOhm_m2": {"r²SCAN": 1.67, "PBEsol": 1.66, "LAK": 1.66}, "added_resistance_fOhm_m2": {"r²SCAN": 0.3, "PBEsol": 0.27, "LAK": 0.3}, "added_as_percent_of_the_clean": {"r²SCAN": 18, "PBEsol": 17, "LAK": 18}, "agreement": "All 3 methods with a value have it raise the resistance, by 17% to 18%.", "in_r²SCAN": {"guest's_neighbours_within_1.25_times_its_shortest_bonds_A": {"Si": [1.81, 1.95], "Ti": [2.01, 2.07]}, "widening_over_the_clean_boundary_A": 0.11, "grains'_slide_from_the_start_A": 0.05, "largest_change_in_a_distance_under_3.5_A_from_the_start_A": 0.11, "guest's_Bader_charge_e": -2.07}, "notes_on_the_results": {"doubts": ["In r²SCAN and PBEsol and LAK this cell or the clean one lacks the second, refined self-consistent run, so their difference is less sure."]}}], "the_boundary": {"about": "In r²SCAN, for the clean boundary in the periodic bicrystal. A bond joins unlike atoms within 3.47 Å. An atom is disturbed if its neighbours lie, as a root mean square, over a tenth of the shortest bond from their places in either grain.", "lattice_constants_A": [4.779, 8.228, 8.521], "energy_J_m2": 1.369, "excess_volume_A3_per_A2": 0.21, "repeat's_area_A2": 35.8, "the_boundary's_plane_is": "no mirror or glide plane", "disturbed_atoms_per_nm2": 33.5, "net_bonds_missing_per_nm2": 5.6, "shortest_distances_A": {"bicrystal": {"Si–Si": 2.27, "Si–Ti": 2.44, "Ti–Ti": 3.12}, "bulk": {"Si–Si": 2.52, "Si–Ti": 2.55, "Ti–Ti": 3.19}}}, "structure_at_2.79_guests_per_nm2": {"guest's_place_among_the_atoms_between_counted_from_0": 26, "repeat_in_the_plane_A": [[4.7576, 0.0, 0.0], [-1.1574, 7.5218, 0.0]], "lower_crystal": {"fills_the_heights_below_A": 4.006, "vectors_A": [[-4.7576, 0.0, 0.0], [1.1574, -7.5218, 0.0], [-2.3574, 3.4055, 2.3408]], "atoms_A": [["Ti", 4.758, 3.459, 8.981], ["Ti", 5.937, 2.963, 6.055], ["Si", 8.272, 1.914, 2.748], ["Si", 5.959, 3.021, 3.509], ["Si", 8.338, 1.814, 5.265], ["Si", 3.535, 4.113, 6.845]]}, "atoms_between_A": [["Ti", 3.557, 4.171, 4.298], ["Si", 1.136, 0.706, 4.501], ["Si", 1.155, 5.32, 5.087], ["Si", 3.576, 1.813, 5.257], ["Si", 3.602, 6.428, 5.847], ["Ti", 1.181, 2.965, 6.051], ["Ti", 2.359, 0.05, 6.637], ["Si", 3.538, 4.116, 6.85], ["Si", -0.042, 1.201, 7.416], ["Si", 1.221, 5.211, 7.605], ["Si", 2.403, 2.314, 8.176], ["Ti", 3.576, 6.373, 8.39], ["Ti", 0.0, 3.46, 9.005], ["Si", 2.334, 0.003, 9.181], ["Si", 2.346, 4.62, 9.796], ["Si", 0.035, 1.09, 9.927], ["Si", 0.047, 5.719, 10.509], ["Ti", 2.383, 2.266, 10.708], ["Ti", 2.402, 6.838, 11.312], ["Si", -0.007, 3.454, 11.588], ["Si", 1.206, 0.497, 12.076], ["Si", 2.479, 4.406, 12.374], ["Si", 3.711, 1.537, 12.657], ["Ti", -0.05, 5.682, 13.1], ["Si", 2.259, 6.772, 13.751], ["Ti", 1.197, 2.59, 13.807], ["N", 3.707, 6.296, 14.729], ["Si", 3.587, 1.636, 14.925], ["Si", 1.243, 4.782, 15.143], ["Si", 1.147, 0.322, 15.314], ["Ti", 3.631, 4.099, 15.641], ["Ti", 2.458, 6.797, 16.305], ["Si", 1.238, 2.677, 16.49], ["Si", 0.14, 5.622, 17.225], ["Si", 3.536, 1.639, 17.369], ["Si", 2.406, 4.505, 17.86], ["Ti", 1.205, 0.509, 18.005], ["Ti", 0.055, 3.4, 18.67], ["Si", 2.462, 6.849, 18.879], ["Si", 2.416, 2.243, 19.488], ["Si", 0.006, 5.749, 19.677], ["Si", -0.003, 1.136, 20.202], ["Ti", 2.418, 4.61, 20.418], ["Ti", 2.4, -0.006, 21.009], ["Si", 0.065, 3.447, 21.212], ["Si", 3.632, 6.364, 21.813], ["Si", 2.373, 2.348, 21.983], ["Si", 1.193, 5.254, 22.556], ["Ti", 0.018, 1.199, 22.754], ["Ti", 3.597, 4.108, 23.344], ["Si", 2.419, 0.049, 23.554], ["Si", 1.237, 2.956, 24.145], ["Si", 3.575, 6.464, 24.317]], "upper_crystal": {"fills_the_heights_above_A": 24.605, "vectors_A": [[4.7576, 0.0, 0.0], [-1.1574, 7.5218, 0.0], [2.3574, -3.4055, 2.3408]], "atoms_A": [["Ti", -1.162, 4.107, 23.347], ["Ti", -2.34, 4.603, 20.421], ["Si", -4.675, 5.653, 17.114], ["Si", -2.363, 4.546, 17.875], ["Si", -4.742, 5.753, 19.631], ["Si", 0.061, 3.454, 21.211]]}}, "run_times": ["r²SCAN relaxation between two leads, in our DFT code (88 atoms): 13 s on one H200.", "r²SCAN relaxation of a bicrystal and its third vector, in our DFT code, 2 runs (144 to 145 atoms): 140 to 209 s each on 32 vCPUs (AMD EPYC 9755, Intel Xeon).", "r²SCAN relaxation between two leads, in our DFT code, 2 runs (89 to 177 atoms): 62 to 215 s each on 32 vCPUs (AMD EPYC).", "r²SCAN transmission in our DFT code, 3 runs (128 to 257 atoms): 2,328 to 6,588 s each on 32 vCPUs (AMD EPYC 9755).", "PBEsol transmission in our DFT code, 3 runs (128 to 257 atoms): 1,805 to 5,489 s each on 32 vCPUs (AMD EPYC 9755).", "LAK transmission in our DFT code, 3 runs (128 to 257 atoms): 2,285 to 5,448 s each on 32 vCPUs (AMD EPYC 9755, Intel Xeon).", "r²SCAN relaxation of a bicrystal and its third vector, in our DFT code, 2 runs (72 to 73 atoms): 104 to 129 s each on 16 vCPUs (Intel Xeon 6975P-C)."]}